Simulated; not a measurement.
{"material": "amorphous Y₂O₃", "defect": "interstitial N", "method": "These results are calculated by density functional theory, in the hybrid HSE06 unless a key names another functional. The film is modelled by 6 periodic cells, with no surface, which were chosen from 12 for a low energy and a wide gap. First the learned potential PET-MAD-S 1.6 quenched them from the melt at about 600 K/ps, with springs to keep hot anions from pairing. r²SCAN then aged each by keeping whichever of over 100 local disturbances lowered it, and r²SCAN+rVV10 relaxed it to zero stress. Plain r²SCAN then relaxed its atoms once more. Each site is a random hollow of a cell. The film only relaxes about the defect, and isn't melted or annealed with it, so an impurity that was there during growth may be bonded otherwise. The search can move the defect by a bond or more, and to another place at each charge. Our plane-wave PAW DFT code relaxed each charge at fixed volume and spin, first in r²SCAN (500 eV) from distorted starts and from the neighbouring charges' structures, and then in HSE06 (450 eV) from the best of those, at the k-point (¼, ¼, ¼), with Γ too for the band edges. Spin–orbit coupling and zero-point motion are left out. Charged cells have Kumagai and Oba's correction, and vertical levels that of Gake et al., both in our own code, with the film's dielectric constants from perturbation theory in r²SCAN, at Γ in one to three of its cells.", "known_error": "In our tests, mostly on vacancies, H and main-group guests in oxides and nitrides, a site's thermodynamic level in HSE06 moved by 0.05 eV in VASP at the same structures (root mean square), by 0.2 in a cell four times as large, and by 0.2 with 60% more starts, which moved a mean of six sites by 0.1. Most hardly moved, and a few by 1 eV or more. Those starts moved HSE06's vertical levels by 0.4 eV, and formation energies in both HSE06 and r²SCAN by 0.2, apart from two sites in Si₃N₄. Where we compared them, HSE06's gaps of such cells lay from about 1.5 eV under measured ones (SiO₂ and AlN) to about 1 over (Nb₂O₅), so whether a level near an edge is in a real film's gap isn't settled.", "check_against_measurements": "In HSE06, eleven vertical levels in amorphous oxides were 0.9 eV from measured absorption, photoemission and detrapping energies (root mean square), which misses our bar of 0.6, though an absorption also has the attraction that these leave out. The error in a change was 1.2 eV, against 2.1 for predicting none. HSE06's thermodynamic levels in two silicate glasses failed against redox potentials in melts: under 80% of pairs were in order, and changes were worse than predicting none. A melt compensates each charge and these cells don't, and the errors follow the defect's charge, by about 1 eV for each unit.", "definitions": "A level is the Fermi level at which two relaxed charges are equal in energy, whatever barrier lies between them. A vertical level keeps the atoms of its first charge, and has no attraction between electron and hole. Each method's edges are its own highest filled and lowest empty levels of the same cell with nothing added. They can be tail states, and they and the film's own traps can lie on the miscoordinated atoms that a fast quench leaves. U is the level at which a charge gains an electron less that at which it loses one. It is given only at sites where every carrier is on or beside the defect, so its mean needn't be the difference of the mean levels. A carrier counts as spread if under about half of it lies in a sphere of 15 atoms' volume. So small a cell can't hold a shallow, hydrogen-like state. A state with no unpaired electron is spin-restricted. Each method has its own state of each charge, which is the lowest that it found, except that one with a spread carrier has to be 0.7 eV lower to count, and one with a carrier trapped elsewhere 0.5 eV. Charges that weren't tried can be lower, as the film itself can trap further carriers. A bond is any contact within 0.45 Å of the covalent radii's sum that no third atom bridges at over 80°. Formation energies have the Fermi level at the method's own valence edge, and exchange atoms with N₂ molecules. They leave out what the glass itself gained, where undoing the defect shows a gain. An atom's spin or share is that in its Voronoi cell.", "charges_tried": ["+1", "0", "−1", "−2", "−3"], "site": "5 of 6", "place_angstrom": [7.57, 6.72, 9.29], "the_host_cells_atoms_by_number_of_bonds_in_r2scan": {"O": {"3": 5, "4": 52, "5": 5, "6": 1}, "Y": {"5": 7, "6": 26, "7": 9}}, "structure_before_relaxing_made_from_the_r2scan_host": {"lattice_angstrom": [[11.606, -0.071, -0.115], [-0.07, 11.748, 0.019], [-0.113, 0.019, 11.492]], "positions_angstrom": {"O1": [10.02, 11.46, 0.29], "O2": [5.83, 6.68, 4.53], "O3": [5.12, 6.99, 0.14], "O4": [5.86, 2.16, 5.34], "O5": [7.75, 8.79, 0.05], "O6": [5.95, 8.96, 6.65], "O7": [10.16, 11.5, 8.87], "O8": [7.33, 9.49, 8.81], "O9": [3.07, 3.75, 8.38], "O10": [5.1, 6.6, 9.06], "O11": [9.35, 2.87, 2.49], "O12": [8.07, 8.99, 4.51], "O13": [7.64, 5.45, 11.16], "O14": [9.3, 3.18, 8.11], "O15": [1.24, 4.76, 2.59], "O16": [7.51, 0.63, 9.1], "O17": [7.93, 6.79, 2.24], "O18": [1.16, 11.25, 11.47], "O19": [6.03, 9.17, 2.44], "O20": [0.23, 3.73, 6.17], "O21": [3.71, 4.1, 11.32], "O22": [0.75, 6.33, 7.71], "O23": [4.55, 1.02, 8.85], "O24": [3.56, 6.6, 2.32], "O25": [1.36, 7.39, 4.32], "O26": [1.28, 2.33, 0.4], "O27": [5.48, 4.69, 6.63], "O28": [10.47, 6.17, 4.54], "O29": [8.05, 6.95, 6.63], "O30": [3.5, 7.1, 6.79], "O31": [1.9, 6.81, 10.3], "O32": [2.93, 2.12, 5.91], "O33": [4.46, 9.83, 8.83], "O34": [0.55, 2.98, 9.22], "O35": [1.55, 0.53, 8.9], "O36": [5.76, 4.65, 2.21], "O37": [11.71, 2.28, 3.41], "O38": [7.71, 11.38, 6.36], "O39": [3.32, 11.13, 2.91], "O40": [9.93, 2.49, 11.21], "O41": [8.01, 4.54, 4.17], "O42": [1.34, 8.44, 1.75], "O43": [7.36, 2.76, 0.34], "O44": [10.38, 8.77, 10.64], "O45": [3.64, 4.59, 4.29], "O46": [10.52, 8.72, 7.36], "O47": [6.99, 11.58, 0.38], "O48": [9.33, 1.84, 5.33], "O49": [1.23, 9.65, 5.9], "O50": [4.47, 11.13, 6.07], "O51": [4.02, 9.57, 11.51], "O52": [10.23, 5.37, 1.35], "O53": [5.89, 11.7, 3.49], "O54": [3.1, 2.28, 2.96], "O55": [11.45, 0.51, 6.31], "O56": [3.75, 8.88, 4.64], "O57": [10.14, 8.36, 1.98], "O58": [1.7, 9.36, 8.74], "O59": [6.21, 3.4, 9.33], "O60": [-1.37, 5.92, 9.82], "O61": [0.49, 11.15, 2.89], "O62": [3.98, 0.79, 0.1], "O63": [8.89, 11.62, 3.09], "Y64": [11.05, 4.48, 8.16], "Y65": [1.29, 2.04, 7.31], "Y66": [5.9, 6.76, 6.98], "Y67": [10.87, 0.44, 4.15], "Y68": [3.0, 7.7, 0.5], "Y69": [3.5, 4.34, 1.99], "Y70": [5.75, 9.66, 4.62], "Y71": [9.14, 1.1, 7.5], "Y72": [5.92, 11.11, 7.82], "Y73": [2.93, 10.94, 10.0], "Y74": [8.73, 1.19, 1.16], "Y75": [2.66, 2.59, 10.25], "Y76": [5.09, 10.95, 1.5], "Y77": [8.31, 9.07, 6.86], "Y78": [11.31, 3.44, 1.38], "Y79": [1.81, 3.44, 4.46], "Y80": [5.71, 8.55, 10.22], "Y81": [5.97, 1.46, 10.52], "Y82": [1.9, 9.57, 3.72], "Y83": [8.55, 10.51, 10.28], "Y84": [10.03, 3.69, 4.56], "Y85": [9.22, 7.06, 0.11], "Y86": [4.16, 0.9, 4.5], "Y87": [3.44, 6.72, 4.57], "Y88": [11.41, 0.99, 10.36], "Y89": [11.44, 9.84, 0.88], "Y90": [5.53, 5.09, 10.64], "Y91": [0.03, 6.72, 2.7], "Y92": [8.31, 6.74, 4.47], "Y93": [8.25, 9.46, 2.32], "Y94": [2.88, 5.96, 8.52], "Y95": [5.84, 4.29, 4.56], "Y96": [0.21, 10.6, 7.73], "Y97": [4.86, 2.85, 7.46], "Y98": [8.44, 3.7, 10.05], "Y99": [0.1, 7.53, 6.05], "Y100": [5.78, 7.0, 2.2], "Y101": [7.98, 4.49, 1.81], "Y102": [2.11, 0.73, 1.7], "Y103": [7.55, 0.89, 4.58], "Y104": [3.33, 9.3, 6.91], "Y105": [0.04, 7.68, 9.42], "N106": [7.57, 6.72, 9.29]}}, "gap_in_hse06_ev": 5.01, "gap_in_r2scan_ev": 3.98, "levels": [{"charges": "+1/0", "above_valence_edge_in_hse06_ev": 2.62, "below_conduction_edge_in_hse06_ev": 2.39, "above_valence_edge_in_r2scan_ev": 1.82}, {"charges": "0/−1", "above_valence_edge_in_hse06_ev": 2.59, "below_conduction_edge_in_hse06_ev": 2.42, "above_valence_edge_in_r2scan_ev": 1.78}, {"charges": "−1/−2", "above_valence_edge_in_hse06_ev": 3.56, "below_conduction_edge_in_hse06_ev": 1.45, "above_valence_edge_in_r2scan_ev": 2.56}, {"charges": "−2/−3", "above_valence_edge_in_hse06_ev": 2.48, "below_conduction_edge_in_hse06_ev": 2.53, "above_valence_edge_in_r2scan_ev": 1.79}, {"charges": "+1/−1", "above_valence_edge_in_hse06_ev": 2.6, "below_conduction_edge_in_hse06_ev": 2.41, "above_valence_edge_in_r2scan_ev": 1.8}, {"charges": "−1/−3", "above_valence_edge_in_hse06_ev": 3.02, "below_conduction_edge_in_hse06_ev": 1.99, "above_valence_edge_in_r2scan_ev": 2.17}], "vertical_levels": [{"from_charge": "+1", "to_charge": "0", "above_valence_edge_in_hse06_ev": 4.38, "below_conduction_edge_in_hse06_ev": 0.63}, {"from_charge": "0", "to_charge": "+1", "above_valence_edge_in_hse06_ev": 0.81, "below_conduction_edge_in_hse06_ev": 4.2}, {"from_charge": "0", "to_charge": "−1", "above_valence_edge_in_hse06_ev": 4.42, "below_conduction_edge_in_hse06_ev": 0.59}, {"from_charge": "−1", "to_charge": "0", "above_valence_edge_in_hse06_ev": 0.91, "below_conduction_edge_in_hse06_ev": 4.1}, {"from_charge": "−2", "to_charge": "−1", "above_valence_edge_in_hse06_ev": 0.62, "below_conduction_edge_in_hse06_ev": 4.39}, {"from_charge": "−2", "to_charge": "−3", "above_valence_edge_in_hse06_ev": 3.88, "below_conduction_edge_in_hse06_ev": 1.13}, {"from_charge": "−3", "to_charge": "−2", "above_valence_edge_in_hse06_ev": 1.28, "below_conduction_edge_in_hse06_ev": 3.73}], "u_by_charge_in_hse06_ev": {"0": -0.03, "−1": 0.96, "−2": -1.08}, "states_in_hse06": [{"charge": "+1", "unpaired_electrons": 2, "carriers": "on or beside the defect", "lowest_of_the_charges_tried_at_fermi_levels": "below 2.60 eV", "formation_energy_in_hse06_ev": 0.42, "formation_energy_in_r2scan_ev": 1.08, "correction_included_in_hse06_ev": 0.15, "bonds_of_the_added_N": "O at 1.25, Y at 2.60 Å", "new_bonds_between_anions": ["O29–N106 at 1.26 Å"], "atoms_with_most_spin": [{"atom": "N106", "spin": 1.41}, {"atom": "O29", "spin": 0.45, "from_the_added_atom_angstrom": 1.3, "bonds": "N at 1.25, Y at 2.50, Y at 2.54, Y at 2.58 Å"}], "other_minima": [{"uncorrected_energy_over_this_in_hse06_ev": 0.14, "unpaired_electrons": 2}], "unpaired_electrons_tried_in_either_method": [0, 2], "starts": {"HSE06": 2, "r²SCAN": 24}, "largest_force_ev_per_angstrom": 0.06, "relaxed_positions_of_atoms_that_moved_over_0.15_angstrom": {"O3": [5.07, 6.87, 0.05], "O6": [6.12, 8.86, 6.61], "O9": [4.1, 4.13, 8.79], "O10": [5.27, 6.75, 8.99], "O11": [9.56, 2.92, 2.62], "O14": [10.12, 2.76, 8.54], "O20": [0.19, 3.71, 5.93], "O21": [4.24, 3.66, 11.42], "O22": [0.73, 6.48, 7.62], "O23": [4.68, 1.23, 8.89], "O26": [1.42, 2.41, 0.19], "O27": [6.08, 4.71, 6.6], "O28": [10.4, 6.28, 4.45], "O29": [8.3, 6.7, 6.74], "O32": [2.58, 1.87, 5.74], "O34": [1.47, 3.79, 8.64], "O35": [1.54, 0.79, 8.99], "O37": [12.11, 1.98, 2.99], "O40": [10.09, 2.44, 11.36], "O43": [7.57, 2.77, 0.42], "O47": [7.04, 11.63, 0.54], "O48": [9.19, 2.0, 5.47], "O54": [3.32, 2.3, 2.91], "O55": [11.26, 0.46, 6.3], "O59": [6.8, 3.37, 9.31], "O60": [-1.3, 5.8, 9.74], "O61": [0.41, 11.02, 2.96], "O62": [4.08, 0.65, 0.07], "Y64": [11.16, 4.59, 7.98], "Y65": [1.1, 2.05, 7.2], "Y66": [5.73, 6.76, 6.92], "Y69": [3.72, 4.24, 1.91], "Y74": [8.86, 1.22, 1.25], "Y75": [2.92, 2.6, 10.06], "Y77": [8.28, 9.24, 6.85], "Y78": [11.47, 3.47, 1.34], "Y79": [1.84, 3.39, 4.32], "Y81": [6.08, 1.54, 10.68], "Y84": [9.89, 3.82, 4.61], "Y90": [5.61, 5.06, 10.38], "Y92": [8.28, 6.84, 4.24], "Y93": [8.21, 9.61, 2.27], "Y94": [2.75, 5.81, 8.48], "Y97": [5.48, 2.97, 7.64], "Y98": [8.8, 3.8, 10.16], "N106": [9.06, 5.73, 6.94]}}, {"charge": "0", "unpaired_electrons": 1, "carriers": "on or beside the defect", "formation_energy_in_hse06_ev": 3.04, "formation_energy_in_r2scan_ev": 2.9, "bonds_of_the_added_N": "O at 1.33, Y at 2.33, Y at 2.52 Å", "new_bonds_between_anions": ["O60–N106 at 1.33 Å"], "atoms_with_most_spin": [{"atom": "N106", "spin": 0.68}, {"atom": "O60", "spin": 0.25, "from_the_added_atom_angstrom": 1.3, "bonds": "N at 1.33, Y at 2.25, Y at 2.37, Y at 2.79 Å"}], "other_minima": [{"uncorrected_energy_over_this_in_hse06_ev": 0.11, "unpaired_electrons": 1}], "unpaired_electrons_tried_in_either_method": [1, 3], "starts": {"HSE06": 2, "r²SCAN": 30}, "largest_force_ev_per_angstrom": 0.04, "relaxed_positions_of_atoms_that_moved_over_0.15_angstrom": {"O37": [11.92, 2.05, 3.18], "O40": [9.91, 2.3, 11.23], "O60": [-1.15, 4.75, 10.4], "Y78": [11.28, 3.51, 1.23], "Y98": [8.41, 3.5, 10.06], "Y102": [1.91, 0.81, 1.86], "Y105": [0.15, 7.8, 9.41], "N106": [10.37, 5.95, 9.9]}}, {"charge": "−1", "unpaired_electrons": 0, "carriers": "on or beside the defect", "lowest_of_the_charges_tried_at_fermi_levels": "above 2.60 eV and below 3.02 eV", "formation_energy_in_hse06_ev": 5.63, "formation_energy_in_r2scan_ev": 4.68, "correction_included_in_hse06_ev": 0.0, "bonds_of_the_added_N": "O at 1.50, Y at 2.35, Y at 2.38, Y at 2.42, Y at 2.54 Å", "new_bonds_between_anions": ["O60–N106 at 1.50 Å"], "unpaired_electrons_tried_in_either_method": [0, 2], "starts": {"HSE06": 1, "r²SCAN": 31}, "largest_force_ev_per_angstrom": 0.04, "relaxed_positions_of_atoms_that_moved_over_0.15_angstrom": {"O9": [2.62, 3.68, 8.34], "O11": [8.55, 2.51, 2.89], "O14": [8.83, 3.52, 8.26], "O20": [0.16, 3.77, 6.03], "O21": [3.44, 4.5, 11.34], "O23": [4.66, 0.87, 8.74], "O26": [1.42, 2.3, 0.19], "O27": [5.34, 4.67, 6.71], "O31": [1.93, 7.07, 10.23], "O34": [-0.49, 2.38, 8.61], "O35": [1.75, 0.89, 9.07], "O37": [11.47, 2.46, 3.19], "O40": [10.05, 2.35, 11.47], "O43": [7.46, 2.81, 0.18], "O48": [9.43, 1.85, 5.49], "O49": [1.23, 9.5, 5.84], "O52": [10.11, 5.17, 1.52], "O55": [11.83, 0.4, 5.99], "O58": [1.7, 9.62, 8.61], "O59": [5.18, 3.3, 9.57], "O60": [-0.51, 4.7, 10.38], "Y64": [10.85, 4.45, 8.03], "Y71": [9.15, 1.36, 7.69], "Y75": [3.02, 2.63, 10.27], "Y78": [11.6, 3.61, 1.02], "Y85": [9.15, 7.1, 0.25], "Y96": [0.14, 10.57, 7.52], "Y97": [4.59, 2.8, 7.39], "Y98": [8.9, 3.95, 10.36], "Y101": [7.88, 4.41, 1.9], "Y103": [7.62, 1.02, 4.52], "N106": [10.27, 5.84, 9.92]}}, {"charge": "−2", "unpaired_electrons": 1, "carriers": "on or beside the defect", "formation_energy_in_hse06_ev": 9.19, "formation_energy_in_r2scan_ev": 7.24, "correction_included_in_hse06_ev": 0.16, "bonds_of_the_added_N": "Y at 2.41, Y at 2.42, Y at 2.62, Y at 2.63, Y at 2.69 Å", "atoms_with_most_spin": [{"atom": "N106", "spin": 0.86}], "unpaired_electrons_tried_in_either_method": [1], "starts": {"HSE06": 2, "r²SCAN": 28}, "largest_force_ev_per_angstrom": 0.039, "relaxed_positions_of_atoms_that_moved_over_0.15_angstrom": {"O7": [10.13, 11.28, 8.78], "O9": [3.05, 3.62, 8.24], "O11": [8.62, 2.5, 2.9], "O14": [8.96, 3.47, 7.99], "O15": [1.29, 4.86, 2.12], "O21": [3.69, 4.26, 11.3], "O23": [4.73, 0.98, 8.77], "O26": [1.24, 2.23, 0.26], "O30": [3.39, 7.03, 6.88], "O31": [1.88, 7.08, 10.3], "O32": [2.88, 2.12, 5.74], "O34": [-0.48, 2.17, 8.5], "O35": [1.76, 0.88, 9.1], "O37": [11.53, 2.36, 3.45], "O48": [9.47, 1.73, 5.45], "O49": [1.22, 9.43, 5.86], "O52": [10.13, 5.26, 1.49], "O55": [11.87, 0.31, 6.04], "O58": [1.7, 9.58, 8.65], "O60": [1.0, 4.28, 9.85], "O63": [8.97, 11.49, 3.07], "Y64": [11.02, 4.28, 8.13], "Y71": [9.19, 1.27, 7.63], "Y78": [11.62, 4.06, 0.23], "Y85": [9.16, 7.07, 0.29], "Y94": [2.64, 5.8, 8.66], "Y96": [0.13, 10.49, 7.56], "Y103": [7.65, 1.0, 4.47], "N106": [10.3, 5.63, 9.98]}}, {"charge": "−3", "unpaired_electrons": 0, "lowest_of_the_charges_tried_at_fermi_levels": "above 3.02 eV", "formation_energy_in_hse06_ev": 11.67, "formation_energy_in_r2scan_ev": 9.03, "correction_included_in_hse06_ev": 0.48, "bonds_of_the_added_N": "Y at 2.23, Y at 2.40, Y at 2.48, Y at 2.49, Y at 2.53 Å", "unpaired_electrons_tried_in_either_method": [0], "starts": {"HSE06": 1, "r²SCAN": 17}, "largest_force_ev_per_angstrom": 0.02, "relaxed_positions_of_atoms_that_moved_over_0.15_angstrom": {"O7": [10.14, 11.27, 8.79], "O9": [3.18, 3.62, 8.21], "O11": [8.61, 2.49, 2.91], "O13": [7.52, 5.48, 11.31], "O14": [8.91, 3.43, 8.03], "O15": [1.28, 4.91, 2.04], "O21": [3.66, 4.31, 11.3], "O22": [0.6, 6.24, 7.76], "O23": [4.75, 0.98, 8.8], "O25": [1.37, 7.25, 4.27], "O26": [1.28, 2.26, 0.23], "O30": [3.37, 7.03, 6.87], "O31": [1.8, 7.04, 10.29], "O32": [2.76, 2.03, 5.67], "O34": [-0.51, 2.16, 8.5], "O35": [1.78, 0.92, 9.11], "O37": [11.51, 2.34, 3.46], "O46": [10.48, 8.57, 7.3], "O48": [9.45, 1.74, 5.46], "O49": [1.19, 9.42, 5.84], "O52": [10.11, 5.24, 1.48], "O55": [11.81, 0.29, 6.09], "O58": [1.83, 9.72, 8.57], "O60": [1.1, 4.17, 9.7], "O63": [8.98, 11.47, 3.08], "Y64": [10.98, 4.28, 8.16], "Y71": [9.19, 1.25, 7.64], "Y78": [11.64, 4.15, 0.1], "Y79": [1.73, 3.37, 4.34], "Y85": [9.15, 7.01, 0.24], "Y94": [2.57, 5.76, 8.64], "Y96": [0.13, 10.44, 7.59], "Y97": [5.05, 2.86, 7.52], "Y98": [8.45, 3.86, 10.08], "Y103": [7.65, 0.99, 4.46], "Y105": [-0.23, 7.45, 9.48], "N106": [10.22, 5.59, 10.02]}}]}